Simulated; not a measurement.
{"formula": "PtAgZn2", "space_group": "P4/mmm", "property": "Bader charges", "method": {"name": "r²SCAN, with Bader's analysis of the density", "program": "our DFT code", "known_error": "In our tests on over 100 crystals, our DFT code's and VASP's mean charges of an element differed by 0.01 e in the median, and by about 0.3 e at most, in perchlorates, where our DFT code's match a calculation with all the electrons."}, "notes": ["A Bader charge is not an oxidation state: in a salt it's usually smaller, and in an alloy it also counts how the atoms share the space.", "Our own script averages the atoms' charges, and gives any maximum of the density on a bond between two like atoms of a non-metal or metalloid to those atoms.", "Electrons between the atoms, as in an electride, count as an atom's unless the density has a maximum there.", "The values leave out spin–orbit coupling."], "caution": "The crystal's structure or ground state is in some doubt; see the notes after the results.", "values": {"mean_charges_e": {"Pt": -0.73, "Ag": -0.22, "Zn": 0.47}, "mean_basin_volumes_Å3": {"Pt": 18.4, "Ag": 17.6, "Zn": 11.8}}, "structure": {"cell": {"a": 2.84, "c": 7.39}, "sites": [["Pt", "1a", 0, 0, 0], ["Ag", "1b", 0, 0, 0.5], ["Zn", "2h", 0.5, 0.5, 0.2345]], "relaxed_in": "r²SCAN", "starting_structure": "a calculated one from the Alexandria database"}, "ground_state": {"method": "r²SCAN", "program": "our DFT code", "energy_above_hull_meV_per_atom": 51, "magnetic_order": "none"}, "notes_on_the_results": {"notes": ["The remaining notes are on the crystal's structure and ground state.", "Another structure of this formula, one built by analogy in space group Fm-3m, lies 13 meV per atom below the crystal."]}, "run_times": {"this_property": ["Our DFT code, r²SCAN single point with Bader charges (4 atoms, 3,468 k-points): 36 s on 4 vCPUs (Intel Xeon)."]}}